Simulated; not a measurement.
{"formula": "MnTiVSe4", "space_group": "Cm", "property": "dielectric response", "method": {"name": "r²SCAN+U (U = 1.7 eV on Mn, 1.4 eV on Ti and 1 eV on V) finite displacements for the vibrations and the Born charges, by forces and Berry phases, and PBEsol+U (U = 3.9 eV on Mn and 2.4 eV on V) perturbation theory for the electronic permittivity, at 0 K, in its magnetic order and averaged over that order's domains", "program": "dft", "known_error": "In our tests on magnetic insulators, nearly all with a U, PBEsol's electronic permittivity on its own structures was typically 17% above the measured one (17 crystals, whose mean errors ran from 5 to 40%), and in CrN, where it stood in as it does here, both permittivities were about 35% above those of one measured film."}, "notes": ["The indices and the reflectance, at normal incidence, hold well below the gap and above the vibrations, and the polarisability is by Clausius and Mossotti's relation. A single permittivity is a mean over directions, and the single index and the reflectance follow from the mean electronic permittivity. The principal indices are listed lowest first, and the birefringence is their spread.", "Tensors have x along a and y in the plane of a and b, and a Born tensor is that of the atom at its site's listed position, with a row for each direction of the field. An element's sites are numbered in the structure's order.", "The listed frequencies are harmonic, at Γ and transverse, with each degenerate set given once. Stability away from Γ wasn't calculated.", "The static permittivity is for a cell that keeps its shape, so it leaves out any part from a piezoelectric strain.", "The remaining notes are on the crystal's structure and ground state.", "r²SCAN can choose the wrong magnetic order, or give one to a crystal that really has none."], "caution": "Some of these results are doubtful; see the notes after them.", "structure": {"cell": {"a": 13.708, "b": 3.642, "c": 6.355, "beta": 116}, "sites": [["Mn", "2a", 0, 0, 0], ["Ti", "2a", 0.259, 0, 0.294], ["V", "2a", 0.7516, 0, 0.7144], ["Se", "2a", 0.1247, 0, 0.4533], ["Se", "2a", 0.3674, 0, 0.0229], ["Se", "2a", 0.6435, 0, 0.9753], ["Se", "2a", 0.8863, 0, 0.5362]], "relaxed_in": "r²SCAN", "starting_structure": "a calculated one from the Open Quantum Materials Database"}, "values": {"static_permittivity": 33.5, "electronic_permittivity": 17.9, "ionic_permittivity": 15.6, "refractive_index": 4.23, "principal_refractive_indices": [3.701, 3.912, 4.962], "birefringence": 1.261, "reflectance_below_the_gap": 0.381, "electronic_polarisability_Å3_per_formula_unit": 29.9, "static_permittivity_tensor": [[20.4, 0, 0.9], [0, 59.9, 0], [0.9, 0, 20.3]], "electronic_permittivity_tensor": [[13.7, 0, -0.2], [0, 24.6, 0], [-0.2, 0, 15.3]], "born_charges_e": [{"site": "Mn", "mean": 2.79, "tensor": [[3.41, 0, 1.14], [0, 2.56, 0], [0.95, 0, 2.41]]}, {"site": "Ti", "mean": 4.99, "tensor": [[3.33, 0, -0.74], [0, 7.7, 0], [-0.58, 0, 3.95]]}, {"site": "V", "mean": 0.15, "tensor": [[0.01, 0, -0.18], [0, -0.2, 0], [0.07, 0, 0.64]]}, {"site": "Se1", "mean": -1.13, "tensor": [[-1.46, 0, 0.03], [0, -0.68, 0], [-0.09, 0, -1.26]]}, {"site": "Se2", "mean": -2.3, "tensor": [[-2.68, 0, 0.65], [0, -2.35, 0], [0.43, 0, -1.87]]}, {"site": "Se3", "mean": -2.59, "tensor": [[-1.96, 0, -0.29], [0, -3.8, 0], [-0.1, 0, -1.99]]}, {"site": "Se4", "mean": -1.92, "tensor": [[-0.64, 0, -0.6], [0, -3.23, 0], [-0.68, 0, -1.89]]}], "infrared_active_frequencies_cm-1": [76, 105, 107, 118, 122, 129, 140, 158, 159, 166, 173, 190, 201, 228, 229, 236, 265, 309], "permittivity_that_each_adds": [3.71, 0.12, 0.02, 0.28, 3.94, 0.31, 0.46, 0.95, 2.38, 0.23, 1.36, 0.11, 0.37, 0.32, 0.24, 0.24, 0.45, 0.15], "other_optical_frequencies_cm-1": [], "highest_polar_longitudinal_frequency_cm-1": 315}, "ground_state": {"method": "r²SCAN", "program": "dft", "energy_above_hull_meV_per_atom": 0, "magnetic_order": "antiferromagnetic"}, "notes_on_the_results": {"notes": ["In r²SCAN the gap is under 0.3 eV, so the crystal was relaxed again in r²SCAN+U, with a U of 1.7 eV on Mn, 1.4 eV on Ti and 1 eV on V. These results are for that crystal, and the structure that is given is the one from which it began. The new cell is 3.6% larger, and its gap on the k-mesh is 0.62 eV.", "Perturbation theory here doesn't take r²SCAN with spin, so the electronic permittivity is PBEsol+U's, on the same structure. HSE06 gave no electronic permittivity. The response to a field didn't converge with the k-points of our usual mesh, and no finer one was run. So PBEsol stood in for HSE06, with a U of 3.9 eV on Mn and 2.4 eV on V. In our tests PBEsol+U's value was 8 to 34% above HSE06's in seven magnets, and 81% in one with a narrow gap, so it doesn't compare well with another crystal's in HSE06.", "Of the 15.6 that the ions add to the mean permittivity, 3.94 comes from the vibration at 122 cm⁻¹ (kinetic energy 79% Se and 12% Mn), 3.71 from that at 76 cm⁻¹ (43% Se, 36% Ti and 13% Mn) and 2.38 from that at 159 cm⁻¹ (72% Se, 16% Mn and 10% Ti). The polar vibrations' mean frequency, weighted by what each adds and taken over inverse squares, is 114 cm⁻¹.", "The lowest optical vibration's kinetic energy is 43% Se, 36% Ti and 13% Mn, and the highest one's 57% Ti, 23% Se and 17% V.", "With so narrow a gap the electronic permittivity can be far off.", "For comparison, the crystal was relaxed again and calculated wholly in PBEsol, with a U of 3.9 eV on Mn and 2.4 eV on V. Against the new cell's, its volume there is 4.5% smaller. Its gap on the k-mesh is then 0.27 eV. That gives a mean electronic permittivity of 18.85 and a static one of 34.4, with the lowest vibration at 92 cm⁻¹. That relaxation, and any run in PBEsol with phonons or Berry phases, count in this record's times, but not in its values.", "A separate calculation in HSE06, on the structure that is given, and free to go on to a finer k-mesh, gave a mean electronic permittivity of 12.17. HSE06 was usually the nearer to measurement in our tests on magnets, so this record's electronic permittivity and indices may be too high by more than its known error says. But with so narrow a gap HSE06's can be far off too.", "The remaining notes are on the crystal's structure and ground state.", "In its magnetic order, a distortion shifts atoms by up to 0.01 Å, which is averaged out in the structure that is given.", "Calculated moments can open a gap as narrow as this crystal's in one that is really a metal, as r²SCAN's do in TaSe₂, though a real gap may also be wider."]}, "run_times": {"this_property": ["r²SCAN+U single point, 3 runs (14 atoms, spin-polarised): from 16 s (48 k-points) to 37 s (144 k-points) on 16 vCPUs, summing to 84 s.", "r²SCAN+U relaxation (14 atoms, 64 k-points, spin-polarised, 7 steps): 31 s on 16 vCPUs (AMD EPYC).", "r²SCAN+U single point with band energies, 3 runs (14 atoms, 150 k-points, spin-polarised): from 32 s (bands at 15 k-points) to 99 s (bands at 259 k-points) on 16 vCPUs (AMD EPYC), summing to 3.1 min.", "r²SCAN+U finite-difference Γ-point phonons with their ground state (14 atoms, 150 k-points, spin-polarised): 22 min on 16 vCPUs (AMD EPYC).", "r²SCAN+U single point with Berry-phase polarisation, 43 runs (14 atoms, 180 k-points, spin-polarised): 43 to 99 s each on 16 vCPUs, summing to 53 min.", "HSE06 single point (14 atoms, 36 k-points, spin-polarised): 64 s on 16 vCPUs (AMD EPYC).", "HSE06 DFPT permittivity and Born charges with their ground state (14 atoms, 36 k-points, spin-polarised): 64 min on 32 vCPUs (AMD EPYC).", "PBEsol+U single point, 12 runs (14 atoms, spin-polarised): from 10 s (3×3×3 k-mesh, light settings) to 41 s (36 k-points) on 4 vCPUs, summing to 4.3 min.", "PBEsol+U single point, 3 runs (14 atoms, spin-polarised): from 30 s to 40 s (both of those: 150 k-points) on 16 vCPUs (AMD EPYC), summing to 1.7 min.", "PBEsol+U search for the lowest filling of the orbitals, 3 runs (14 atoms, 8 k-points, spin-polarised, light settings): 5 to 13 s each on 4 vCPUs (AMD EPYC), summing to 28 s.", "PBEsol+U single point with band energies, 4 runs (14 atoms, 150 k-points, spin-polarised): from 61 s (bands at 60 k-points) to 1.7 min (bands at 259 k-points) on 16 vCPUs (AMD EPYC), summing to 5.2 min.", "PBEsol+U DFPT permittivity and Born charges with their ground state (14 atoms, 150 k-points, 270-point k-mesh for the density and further k-points of its own for the field's response, spin-polarised): 14 min on 32 vCPUs (Intel Xeon).", "PBEsol+U relaxation (14 atoms, 64 k-points, spin-polarised, 6 steps): 28 s on 16 vCPUs (AMD EPYC).", "PBEsol+U DFPT Γ-point phonons, permittivity and Born charges with their ground state (14 atoms, 150 k-points, 270-point k-mesh for the density and further k-points of its own for the field's response, spin-polarised): 9.1 min on 32 vCPUs (AMD EPYC).", "Together these used 70 vCPU-hours."]}}